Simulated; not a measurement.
{"formula": "Ac4Cu3MnO12", "space_group": "Im-3m", "property": "magnetic ground state among collinear orders", "method": {"name": "r²SCAN+U (U = 1.7 eV on Mn)", "program": "dft", "known_error": "On oxides and halides with a U in our tests, it told rightly whether a magnet has a net moment or is an antiferromagnet in 158 of 184, missed measured ordered moments by 0.3 μB on average, and gave an order to 10 of 11 that really have none."}, "notes": ["The moments are spins alone, and a site's is that within a sphere whose radius is about 0.4 of its atom's shortest bond.", "A label such as O2 counts that element's sites, in the structure's order.", "The values with spin–orbit coupling rest on a further run, with no atom moved and the spins started along c. All the others leave it out.", "r²SCAN binds monovalent Cu in oxides too weakly against divalent Cu and the metal, by about 0.1 eV for each Cu atom in our test against measurement. So it makes Cu₂O unstable against CuO and Cu, though the real one is stable."], "caution": "Some of these results are doubtful; see the notes after them.", "structure": {"cell": {"a": 7.846}, "sites": [["Cu", "6b", 0, 0.5, 0.5], ["Mn", "2a", 0, 0, 0], ["Ac", "8c", 0.25, 0.25, 0.25], ["O", "12d", 0.25, 0, 0.5], ["O", "12e", 0.2433, 0, 0]], "relaxed_in": "r²SCAN+U (U = 1.7 eV on Mn)", "starting_structure": "a calculated one from the Alexandria database"}, "values": {"magnetic_order": "antiferromagnetic", "kind_of_order_is_decided_in_this_method": true, "net_moment_μB_per_formula_unit": 0.0, "site_moments_μB": {"Cu": [0.71, -0.71], "Mn": [2.79, -2.79], "O2": [0.08, -0.08]}, "with_spin_orbit": {"sizes_of_spin_moments_μB": {"Cu": 0.69, "Mn": 2.8}}, "without_it_on_the_same_k_points": {"sizes_of_spin_moments_μB": {"Cu": 0.69, "Mn": 2.8}}, "list_of_orders": [{"order": "the ground state's order (spins opposed in all of the Mn–Mn pairs at 6.79 Å)", "energy_meV_per_magnetic_atom": -57}, {"order": "parallel spins on Mn with Cu opposed", "energy_meV_per_magnetic_atom": -26}, {"order": "parallel spins on Mn with Cu opposed (0.4 to 0.6 μB on Cu)", "energy_meV_per_magnetic_atom": -22}, {"order": "parallel spins (0.3 μB on Cu)", "energy_meV_per_magnetic_atom": 0}]}, "ground_state": {"method": "r²SCAN+U", "program": "dft", "energy_above_hull_meV_per_atom": 5}, "notes_on_the_results": {"notes": ["By their coarse meshes of k-points, the list's energies can be several meV off.", "Spins are opposed in all of the Cu–Cu pairs at 3.92 Å and in all of the Cu–Mn pairs at 3.92 Å. The spins form alternating (111) layers, 2.3 Å apart. The pairs that O bridges at over 140° are Cu–O–Cu at 3.92 Å (180°), all opposed; and Cu–O–Mn at 3.92 Å (180°), all opposed.", "This is the lowest state found from 16 collinear starts. The list's distances and energies, per Cu or Mn atom, are from rougher runs with fewer k-points, on the structure relaxed from parallel spins. With the two compared states relaxed and with the full k-points, this state lies 38 meV per Cu or Mn atom below the state whose large Mn spins are parallel. The list leaves out further states, from −36 up.", "The electrons with a U may settle in several states, and this is the lowest that a search found in this cell.", "The crystal comes out as a metal with its U, which suits insulators: a U favours moments, and an order of charges or orbitals that would open a gap can be missed."]}}